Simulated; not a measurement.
{"formula": "C18H18N2O", "space_group": "P-1", "property": "band gap", "method": {"name": "HSE06, without phonons or spin–orbit coupling, but for the values that name the coupling", "program": "dft", "known_error": ""}, "notes": ["HSE06's band edges were sought on its k-mesh, at points where the ground state's bands lie at or near their edges, and where its own levels pointed to a narrower gap. So a place that symmetry doesn't fix is usually taken from those bands, and is only rough.", "Coordinates of k are in the reciprocal axes of the conventional cell."], "structure": {"cell": {"a": 7.601, "b": 9.343, "c": 10.348, "alpha": 108.51, "beta": 91.97, "gamma": 91.7}, "sites": [["C", "2i", 0.0121, 0.1784, 0.1574], ["C", "2i", 0.0311, 0.0859, 0.239], ["C", "2i", 0.1525, 0.2734, 0.146], ["C", "2i", 0.1711, 0.7511, 0.199], ["C", "2i", 0.1813, 0.3122, 0.6084], ["C", "2i", 0.184, 0.4503, 0.7118], ["C", "2i", 0.1923, 0.0902, 0.3083], ["C", "2i", 0.2145, 0.8403, 0.343], ["C", "2i", 0.267, 0.0397, 0.5286], ["C", "2i", 0.2726, 0.1914, 0.6268], ["C", "2i", 0.2699, 0.7958, 0.4516], ["C", "2i", 0.2771, 0.4715, 0.8351], ["C", "2i", 0.2848, 0.9106, 0.9049], ["C", "2i", 0.3118, 0.2743, 0.2155], ["C", "2i", 0.3003, 0.6401, 0.454], ["C", "2i", 0.3339, 0.1821, 0.2968], ["C", "2i", 0.3672, 0.2144, 0.7513], ["C", "2i", 0.3693, 0.3524, 0.8539], ["H", "2i", 0.0775, 0.984, 0.7466], ["H", "2i", 0.0316, 0.7533, 0.1702], ["H", "2i", 0.1041, 0.2975, 0.5149], ["H", "2i", 0.1099, 0.5417, 0.6973], ["H", "2i", 0.1333, 0.344, 0.0818], ["H", "2i", 0.2458, 0.7928, 0.1291], ["H", "2i", 0.2061, 0.5572, 0.3863], ["H", "2i", 0.2551, 0.0293, 0.9519], ["H", "2i", 0.2028, 0.6338, 0.1828], ["H", "2i", 0.2748, 0.5792, 0.9153], ["H", "2i", 0.3194, 0.8908, 0.7992], ["H", "2i", 0.2884, 0.6347, 0.5571], ["H", "2i", 0.3937, 0.8822, 0.9624], ["H", "2i", 0.4206, 0.348, 0.2067], ["H", "2i", 0.4327, 0.605, 0.4222], ["H", "2i", 0.4579, 0.1792, 0.3505], ["H", "2i", 0.4388, 0.1213, 0.7649], ["H", "2i", 0.4425, 0.367, 0.9495], ["O", "2i", 0.1391, 0.8144, 0.9127], ["N", "2i", 0.2135, 0.9967, 0.3926], ["N", "2i", 0.3006, 0.9191, 0.5649]], "relaxed_in": "r²SCAN+rVV10", "starting_structure": "a measured one from the Crystallography Open Database"}, "values": {"band_gap_eV": 3.37, "gap_type": "direct", "valence_top_at": "near k = (0.01, 0.38, 0.24)", "conduction_bottom_at": "near k = (0.01, 0.38, 0.24)", "least_direct_gap_eV": 3.37, "band_gap_with_spin_orbit_eV": 3.37}, "ground_state": {"method": "r²SCAN+rVV10", "program": "dft", "energy_above_hull_meV_per_atom": 170, "band_gap_eV": 2.69, "magnetic_order": "none"}, "notes_on_the_results": {"notes": ["The valence bands are as high at the zone-boundary point k = (0, 0, 0.5), to within 0.01 eV.", "The conduction bands are as low at the zone-boundary point k = (0, 0.5, 0), to within 0.01 eV.", "Spin–orbit coupling doesn't change the gap in r²SCAN on this structure, and so is taken not to change HSE06's.", "The remaining notes are on the crystal's structure and ground state.", "Its volume ends 8% smaller than in the measured structure from which it began. The calculation leaves out thermal and zero-point expansion."]}, "run_times": {"this_property": ["HSE06 single point with band energies (78 atoms, 18 k-points, bands at 7 k-points): 76 s on 32 vCPUs (Intel Xeon).", "r²SCAN single point, 2 runs (78 atoms): 16 s (18 k-points) and 28 s (60 k-points) on 16 vCPUs (Intel Xeon).", "r²SCAN single point with band energies, 2 runs (78 atoms, 18 k-points): 31 s (bands at 46 k-points) and 62 s (bands at 95 k-points) on 16 vCPUs (Intel Xeon).", "r²SCAN+SOC single point with band energies (78 atoms, 18 k-points, with a search for the band edges over many further k-points): 53 s on 16 vCPUs (Intel Xeon).", "Together these used 91 vCPU-minutes.", "Of these, the runs added for a study of the band edges with spin–orbit coupling (methods run: r²SCAN, r²SCAN+SOC) used 51 vCPU-minutes.", "A calculation may also rest on runs that weren't added for it."]}}